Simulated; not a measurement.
{"formula": "CoTiO3", "space_group": "R-3", "property": "relaxed structure and ground state", "method": {"name": "PBEsol", "program": "VASP 6.6.1", "in_general": "The crystal is relaxed with density functional theory in VASP, a plane-wave PAW code, using PBEsol, a GGA functional, with spin. DFT starts from a learned potential's guess (PET-MAD or PET-OMat) where that lies near the starting structure, and from the starting structure too where the guess goes far. A few collinear magnetic orders are tried wherever a moment survives, and the relaxation keeps the starting symmetry unless such an order lowers it. All this is at 0 K, for perfectly ordered crystals, without zero-point energy, spin–orbit coupling, a Hubbard U or long-range dispersion forces. VASP gives the energies, forces and stresses, and our own optimiser moves the atoms and the cell, with the stress corrected for the finite cutoff.", "caveats": ["The ground state's runs didn't search the filling of the open d or f shell, so a state of lower energy, perhaps with a gap, may have been missed."]}, "caution": "Some of these results are doubtful; see the notes after them.", "values": {"volume_Å3_per_atom": 9.92, "density_g_per_cm3": 5.18, "formation_energy_eV_per_atom": -2.143, "band_gap_eV": 0.0, "magnetic_order": "antiferromagnetic", "net_spin_moment_μB_per_formula_unit": 0.0, "largest_atomic_spin_moment_μB": 2.39}, "structure": {"cell": {"a": 4.986, "c": 13.818}, "sites": [["Co", "6c", 0, 0, 0.1506], ["Ti", "6c", 0, 0, 0.3542], ["O", "18f", 0.0182, 0.3635, 0.9197]], "relaxed_in": "PBEsol", "starting_structure": "a measured one from the Crystallography Open Database", "before_relaxation": {"space_group": "R-3", "cell": {"a": 5.065, "c": 13.92}, "sites": [["Co", "6c", 0, 0, 0.1451], ["Ti", "6c", 0, 0, 0.3535], ["O", "18f", 0.0203, 0.3777, 0.9217]]}}, "measured": ["Measured at an unlisted temperature: a = 5.065 Å and c = 13.920 Å (Newnham et al., Acta Crystallographica 17, 240, 1964; COD 2310633). The relaxed volume is 3.8% smaller. In the measured cell, the relaxed fractional coordinates put every atom within 0.08 Å of its measured place."], "notes_on_the_results": {"notes": ["Relaxed CoTiO₃: space group R-3, 10 atoms in the primitive cell, 9.92 Å³ per atom, 5.18 g/cm³", "Neighbours: Co has 6 O (3 at 2.02 and 3 at 2.09 Å) [CoO₆ octahedron, angles 79 to 99°]. Ti has 6 O (3 at 1.87 and 3 at 2.08 Å) [TiO₆ octahedron, uneven bonds, angles 80 to 102°]. O has 2 Ti at 1.87 and 2.08 Å and 2 Co at 2.02 and 2.09 Å. The shortest Co–Ti distance is 2.81 Å, Co–Co 2.91 Å and Ti–Ti 2.94 Å.", "Formation energy: −2.143 eV per atom, from ferromagnetic hcp Co (space group P6_3/mmc), ω-Ti (space group P6/mmm; PBEsol puts this form 14 meV per atom lower than hcp Ti) and O₂ molecules.", "Magnetism: undecided, since the lowest states are too close to rank with confidence. One has a net moment of 3.0 μB per formula unit, and the results here are for another, which is antiferromagnetic, with no net moment. Spins are parallel out to 2.91 Å, and opposed in all of the Co–Co pairs at 4.16 Å and in none at 4.99 Å. The spins form alternating (001) layers, 4.6 Å apart. The moments within atomic spheres, whose radii are about 0.4 of each atom's shortest bond and so grow with it, are Co ±2.39, Ti ±0.06, O ±0.09 μB.", "This is the lowest state found from 14 collinear starts. On the structure relaxed from parallel spins, rougher runs with fewer k-points give the states these energies in meV per Co, by the share of Co–Co pairs that are opposed: this order (none at 2.91 Å and all at 4.16 Å), −5.1; parallel, 0; 1/6 at 2.91 Å and all at 4.16 Å, +13.3; 1/3 at 2.91 Å and none at 4.16 Å, +32; all at 2.91 Å and all at 4.16 Å, +132. With the full k-points, and relaxed only where that promised a gain, this state lies 6.0 meV per Co below parallel spins. Relaxing this order promised next to no gain, so its structure is the one to which the parallel start relaxed. The list leaves out further states, from +33 up.", "The Co ions lie on a symmetry axis with their d level partly filled. Uniform strains that split it led to no clearly lower state, but no run started from a Jahn–Teller distortion that alternates from ion to ion. So PBEsol could have missed a gap that needs such a distortion, or an order of the orbitals or charges.", "Band gap (PBEsol): none, so it is a metal. The density of states at the Fermi level, averaged over about 0.1 eV, is 0.70 per eV per atom."]}, "run_times": {"this_calculation": ["VASP, PBEsol single point, 12 runs (10 atoms): from 23 s (162 k-points, light settings) to 3.1 min (448 k-points, spin-polarised) on 16 vCPUs, summing to 16 min.", "VASP, PBEsol single point, 13 runs (spin-polarised): from 67 s (20 atoms, 49 k-points, light settings) to 48 min (40 atoms, 128 k-points) on 32 vCPUs, summing to 2.3 h.", "The learned potential PET-OMat, finite-difference Hessian to precondition DFT's relaxation, 4 runs: from 8 s (10 atoms) to 17 s (40 atoms) on 4 vCPUs (AMD EPYC), summing to 45 s.", "VASP, PBEsol relaxation, 2 runs (10 atoms, 6×6×6 k-mesh): 3.9 min (6 steps) and 4.2 min (spin-polarised, 4 steps) on 16 vCPUs (AMD EPYC).", "VASP, PBEsol relaxation, 2 runs (spin-polarised): 24 min (20 atoms, 96 k-points, 5 steps) and 1.7 h (40 atoms, 72 k-points, 6 steps) on 32 vCPUs.", "VASP, PBEsol single point with band energies (20 atoms, 256 k-points, bands at 118 k-points, spin-polarised): 16 min on 32 vCPUs (Intel Xeon).", "Together these used 156 vCPU-hours."]}}